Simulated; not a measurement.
{"formula": "BaAuAl2", "space_group": "Cmcm", "property": "electric field gradients and quadrupole couplings", "method": {"name": "r²SCAN", "program": "dft", "known_error": "These runs use's own PAW data, which differ from the ground state's."}, "notes": ["The gradients are for atoms at rest. Vzz is the tensor's principal value of largest size. A coupling is the size of eQVzz/h, for the isotope's tabulated quadrupole moment Q (Stone, IAEA, INDC(NDS)-0833, 2021).", "Spin–orbit coupling is left out, which can move the gradients at and beside Au. In our tests it moved some heavy elements' by next to nothing, and Bi's in Bi₂Se₃ by over half."], "caution": "Some of these results are doubtful; see the notes after them.", "values": {"sites": {"Ba": {"Vzz_1e21_V_per_m2": 14.2, "asymmetry": 0.71, "isotope": "137Ba", "quadrupole_coupling_size_MHz": 81.3, "highest_NQR_line_MHz": 44.0}, "Au": {"Vzz_1e21_V_per_m2": 15.6, "asymmetry": 0.74, "Vzz_axis": "along b", "isotope": "197Au", "quadrupole_coupling_size_MHz": 207, "highest_NQR_line_MHz": 112}, "Al": {"Vzz_1e21_V_per_m2": 1.96, "asymmetry": 0.07, "isotope": "27Al", "quadrupole_coupling_size_MHz": 6.95, "highest_NQR_line_MHz": 2.08}}}, "structure": {"cell": {"a": 4.327, "b": 12.662, "c": 7.417}, "sites": [["Ba", "4c", 0, 0.046, 0.25], ["Au", "4c", 0, 0.7742, 0.25], ["Al", "8f", 0, 0.3174, 0.0635]], "relaxed_in": "r²SCAN", "starting_structure": "a calculated one from the Alexandria database"}, "ground_state": {"method": "r²SCAN", "program": "dft", "energy_above_hull_meV_per_atom": 0, "magnetic_order": "none"}, "notes_on_the_results": {"notes": ["By Löwdin's projections in the DFT code, Au's d orbitals hold 9.53 electrons, and dxy + dx²−y² − (dxz + dyz)/2 − dz² is −0.08, with z along the axis of Vzz. These counts move charge from anions to cations, so they compare only between sites with like neighbours, and to about 0.03 electron. A positive imbalance makes Vzz more positive, but uneven p orbitals, which aren't counted, often outweigh it.", "The gradient at Au is less sure than the known error says. Those of linear gold(I) were 11 to 38% too small, and those of square-planar gold(III) up to 1.9 mm/s off, most of all where the measured one is near zero.", "At Ba and Al, a coarser mesh of k-points may change the gradient by up to a quarter, or by 0.04 × 10²¹ V/m² where it is small."]}, "run_times": {"this_property": ["r²SCAN single point with electric field gradients (8 atoms, 1,920 k-points): 1.7 min on 4 vCPUs (Intel Xeon).", "r²SCAN single point with electric field gradients on a coarser k-mesh as a check (8 atoms, 900 k-points): 40 s on 4 vCPUs (Intel Xeon).", "r²SCAN single point (8 atoms, 432 k-points): 24 s on 4 vCPUs (AMD EPYC).", "Together these used 11 vCPU-minutes."]}}